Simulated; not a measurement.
{"formula": "PrP2", "space_group": "P2_1/c", "property": "relaxed structure and formation energy", "method": {"name": "r²SCAN", "program": "our DFT code", "known_error": "On compounds of trivalent lanthanides with 4f in the core in our tests, it missed measured volumes by 1.5% and five formation enthalpies by 0.1 eV per atom on average. Its competing phases and elements may have used any of our builds. Put on one zero, their energies agreed within 0.13 meV per atom in nine of ten, but about one magnetic run in fifty ended in another state."}, "notes": ["A learned potential took the relaxation's first steps, and DFT finished it. No distortion of lower symmetry was looked for, except any that an order of spins or orbitals brings, so the crystal may be unstable against one.", "The hull is built from a list of measured and predicted phases of these elements, in the same method. Most of those were relaxed by a learned potential and then loosely by DFT, which in a few left the potential's cell as it was.", "A label such as P1 counts that element's sites, in the structure's order.", "The formation energy is relative to double hcp Pr and black P (measured enthalpies usually start from red P or else from white P, which lies higher).", "Pr is calculated as trivalent, with its 4f electrons held in the core, so their moment and levels are left out. Its PAW file is pslibrary's, regenerated with an added f projector that was set by agreement with VASP.", "Holding 4f in the core leaves false steps in formation energy from one lanthanide to the next. The energy above the hull mostly cancels these steps. A frozen 4f shell overstates the lanthanides' contraction."], "caution": "Some of these results are doubtful; see the notes after them.", "values": {"formation_energy_eV_per_atom": -1.195, "energy_above_hull_meV_per_atom": 17, "band_gap_eV": 0.0, "states_at_fermi_level_per_eV_per_atom": 0.04, "unenhanced_sommerfeld_coefficient_mJ_per_K2_per_mol_of_atoms": 0.08, "density_g_per_cm3": 5.05, "volume_Å3_per_atom": 22.22, "magnetic_order_without_4f_moments": "none", "dimensions_of_bonding": 3, "is_polar": false, "nearest_neighbours_Å": {"P–P": 2.21, "Pr–P": 2.94}, "neighbours": {"Pr": "9 P at 2.94 to 3.19 Å [1 more P at 3.92 Å]", "P1": "2 P at 2.21 and 2.26 Å (110° apart) and 4 Pr at 3.01 to 3.19 Å", "P2": "1 P at 2.21 Å and 5 Pr at 2.94 to 3.17 Å"}, "shortest_distances_of_other_pairs_Å": {"Pr–Pr": 3.94}, "lowest_mixture_of_other_formulas": [{"formula": "PrP", "space_group": "Fm-3m", "share_of_atoms": 0.5, "formation_energy_eV_per_atom": -1.764, "structure_is_from": "the Materials Project"}, {"formula": "PrP5", "space_group": "P2_1/m", "share_of_atoms": 0.5, "formation_energy_eV_per_atom": -0.659, "structure_is_from": "the Materials Project"}], "energy_above_that_mixture_meV_per_atom": 17}, "structure": {"cell": {"a": 4.074, "b": 6.634, "c": 10.229, "beta": 105.35}, "sites": [["Pr", "4e", 0.0798, 0.1846, 0.3577], ["P", "4e", 0.3073, 0.6205, 0.4544], ["P", "4e", 0.4662, 0.1629, 0.6615]], "relaxed_in": "r²SCAN", "before_relaxation": {"source": "a calculated one from the Materials Project", "space_group": "P2_1/c", "cell": {"a": 4.072, "b": 6.626, "c": 10.218, "beta": 105.36}, "sites": [["Pr", "4e", 0.0801, 0.1844, 0.3579], ["P", "4e", 0.3079, 0.6204, 0.4544], ["P", "4e", 0.4671, 0.1634, 0.6616]]}}, "notes_on_the_results": {"notes": ["The states at the Fermi level are averaged over about 0.1 eV. Its bands overlap so little that this average may be what gives it most of them, so they and the Sommerfeld coefficient are only rough.", "Through its 9 P, Pr shares faces with 4 Pr, edges with 8 Pr, and corners with 4 Pr.", "Learned potentials relaxed some other structures of this formula and put them higher, and DFT didn't calculate them, so one may still be lower. The nearest are in space groups Cc and Cmce, and are estimated to lie about 20 and 75 meV per atom higher.", "The relaxed crystal is itself among the listed phases, one from the Materials Project, and the Materials Project or the COD lists a sample in its space group.", "No lower state came from starting with parallel spins.", "It has no gap, as the valence and conduction bands overlap, by at least 0.14 eV.", "Its bands, in r²SCAN, touch or overlap only slightly, and that functional can close a real gap."]}, "run_times": {"relaxation_and_ground_state": ["Our DFT code, r²SCAN single point, 2 runs (12 atoms): 11 s (126 k-points, light settings) and 15 s (36 k-points, spin-polarised) on 4 vCPUs (AMD EPYC).", "Our DFT code, r²SCAN single point, 3 runs (12 atoms): from 8 s (126 k-points, spin-polarised, light settings) to 12 s (320 k-points) on 16 vCPUs (AMD EPYC), summing to 29 s.", "Our DFT code, r²SCAN relaxation (12 atoms, 144 k-points, 7 steps): 13 s on 16 vCPUs (AMD EPYC).", "Our DFT code, r²SCAN single point with band energies, 2 runs (12 atoms, 168 k-points): 8 s (bands at 20 k-points) and 12 s (bands at 263 k-points) on 16 vCPUs (AMD EPYC).", "Together these used 18 vCPU-minutes."]}}